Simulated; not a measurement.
{"formula": "CaCl2", "space_group": "Pnnm", "property": "spin–orbit splittings at the band edges", "method": {"name": "r²SCAN with spin–orbit coupling", "program": "dft", "known_error": "In our tests on 11 semiconductors with no atom heavier than tellurium, r²SCAN's split-off energies were typically 5% under the measured ones (in Carrier and Wei, arXiv:cond-mat/0403409), while its gaps are usually too narrow, and its spin splittings have had only one test against measurement (Sakano et al., arXiv:1205.3005)."}, "notes": ["The bands, and so the gap, were made self-consistent with spin–orbit coupling, with no atom moved.", "The crystal has an inversion, which with time reversal keeps every level twofold, so no band's spins are split.", "The remaining notes are on the crystal's structure and ground state.", "A real form can lie above another if it is made at high pressure or temperature. DFT can also misrank two forms, as r²SCAN puts rutile above anatase, and hcp Co above bcc.", "The gap of a halide in r²SCAN+rVV10 is typically 25 to 35% too narrow, by our tests."], "caution": "The crystal's structure or ground state is in some doubt; see the notes after the results.", "structure": {"cell": {"a": 6.16, "b": 6.463, "c": 4.124}, "sites": [["Ca", "2a", 0, 0, 0], ["Cl", "4g", 0.2628, 0.3402, 0]], "relaxed_in": "r²SCAN+rVV10", "starting_structure": "a measured one from the Crystallography Open Database"}, "values": {"r²SCAN_gap_without_the_coupling_eV": 6.07, "r²SCAN_gap_with_the_coupling_eV": 6.04, "valence_top_at": "Γ", "conduction_bottom_at": "Γ", "valence_spin_splitting_meV": 0, "valence_spin_splitting_coefficient_α_eV_Å": 0, "conduction_spin_splitting_meV": 0, "conduction_spin_splitting_coefficient_α_eV_Å": 0}, "measured": ["Measured: band gap 10.5 eV (single crystal, XPS and quantum yield)."], "ground_state": {"method": "r²SCAN+rVV10", "program": "dft", "energy_above_hull_meV_per_atom": 10, "magnetic_order": "none"}, "notes_on_the_results": {"notes": ["Without the coupling, neither edge is a threefold level that lies clear of the other bands, so no split-off energy is given.", "The remaining notes are on the crystal's structure and ground state.", "The crystal lies 10 meV per atom above another structure of this formula, one built by analogy in space group Pbca."]}, "run_times": {"this_property": ["r²SCAN single point, 2 runs (6 atoms): 8 s (54 k-points) and 14 s (240 k-points) on 4 vCPUs (AMD EPYC).", "r²SCAN single point with band energies, 2 runs (6 atoms, 54 k-points): 6 s (bands at 4 k-points) and 15 s (bands at 87 k-points) on 4 vCPUs (AMD EPYC).", "r²SCAN+SOC single point with band energies (6 atoms, 54 k-points, with a search for the band edges over many further k-points): 8 s on 16 vCPUs (AMD EPYC).", "Together these used 5.0 vCPU-minutes."]}}